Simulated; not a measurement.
{"formula": "C7H5I2O2Re", "space_group": "C2/m", "property": "refractive index and optical absorption", "method": {"name": "r²SCAN+rVV10 by independent particles, moved to HSE06's gap, without excitons, local fields, phonons or spin–orbit coupling", "program": "dft", "known_error": "In our tests on three crystals of molecules or rare-gas atoms the refractive index was 6 to 9% too high, partly because their relaxed cells are denser than the measured ones."}, "notes": ["If p, d or f levels of Re and I form a band edge, spin–orbit coupling mixes them, which can brighten a weak or forbidden transition, though not one that parity forbids, and can shrink the spread between polarisations.", "The onsets rest on HSE06's gap, which is too narrow in such crystals, and leave out excitons, which lower a real edge and so take back much of that error, or reverse it. In our two tests, that gap lay 0.3 and 0.4 eV above the measured edge of absorption.", "Coordinates of k are in the reciprocal axes of the conventional cell.", "The remaining notes are on the crystal's structure and ground state.", "In a crystal of molecules, the gap in r²SCAN+rVV10 was typically 35 to 45% narrower than by G₀W₀ in our tests."], "caution": "Some of these results are doubtful; see the notes after them.", "structure": {"cell": {"a": 13.172, "b": 9.069, "c": 9.122, "beta": 108.4}, "sites": [["Re", "4i", 0.2331, 0, 0.243], ["H", "4i", 0.4194, 0, 0.1111], ["H", "8j", 0.1009, 0.2594, 0.7297], ["H", "8j", 0.1397, 0.3503, 0.4711], ["C", "4i", 0.405, 0, 0.2212], ["C", "8j", 0.1064, 0.3722, 0.695], ["C", "8j", 0.1279, 0.4204, 0.5599], ["C", "8j", 0.1381, 0.1675, 0.185], ["O", "8j", 0.0867, 0.2724, 0.1568], ["I", "4i", 0.129, 0, 0.4677], ["I", "4i", 0.1839, 0, 0.9226]], "relaxed_in": "r²SCAN+rVV10", "starting_structure": "a measured one from the Crystallography Open Database"}, "values": {"refractive_index_at_long_wavelengths": 2.02, "electronic_permittivity": 4.09, "refractive_index_at_589_nm": 2.11, "refractive_index_at_589_nm_by_polarisation": {"along b": 2.03, "nearly perpendicular to the bc plane": 2.07, "at 9° from c": 2.23}, "birefringence_at_long_wavelengths": 0.142, "birefringence_at_589_nm": 0.198, "abbe_number": 14, "onset_of_direct_absorption_at_1_per_μm_eV": 3.15, "onset_above_band_gap_eV": 0.26, "onset_of_direct_absorption_at_10_per_μm_eV": 3.34, "direct_absorption_at_589_nm_per_μm": 0, "efficiency_of_an_ideal_solar_cell_0.5_μm_thick_by_direct_absorption_percent": 3.6}, "ground_state": {"method": "r²SCAN+rVV10", "program": "dft", "energy_above_hull_meV_per_atom": 209, "magnetic_order": "none"}, "notes_on_the_results": {"notes": ["Every transition is moved up by 0.76 eV, which makes the least direct gap 2.95 eV, as in HSE06. The band gap in HSE06 is 2.88 eV, and without phonons nothing is absorbed between the two.", "The transition across r²SCAN+rVV10's least direct gap, at a point near k = (0.68, 0, 0.1), is forbidden or nearly so: its Kane energy 2|p|²/m is under 0.01 eV. The first transition at that point whose mean Kane energy is 1 eV or more lies 2.01 eV higher.", "Some polarisation reaches 1 per μm at 3.00 eV, and at 3.22 eV all of them do, a spread of 0.22 eV. The first polarisation lies along b and the last at 35° from c, 90° apart.", "Up to 10 eV, the mean ε₂, smoothed by 0.1 eV, has 8 peaks, of which the lowest in energy and the most prominent are 1.3 at 3.4 eV, 4.5 at 5.0 eV, 6.2 at 5.8 eV and 4.5 at 8.0 eV.", "Sunlight (AM1.5G) offers 2.5 mA/cm² above the band gap of 2.88 eV, of which a film 500 nm thick on a mirror, with no reflection at its front, absorbs 1.5 by direct transitions. With only the radiative loss of a perfect absorber with that gap, a film's efficiency would be 3.6%.", "Spin–orbit coupling, which is left out, narrows the least direct gap by 0.11 eV, and may move the onsets by as much."]}, "run_times": {"this_property": ["HSE06 single point with band energies (34 atoms, 18 k-points, bands at 8 k-points): 52 s on 16 vCPUs (Intel Xeon).", "r²SCAN+rVV10 single point with independent-particle optics (34 atoms, 45 k-points, 212 bands, k·p interpolation between the k-points): 50 s on 16 vCPUs (Intel Xeon).", "r²SCAN+rVV10 single point with independent-particle optics (34 atoms, 45 k-points, 1 k-point for the optics, 60 empty bands): 20 s on 16 vCPUs (AMD EPYC).", "Together these used 33 vCPU-minutes."]}}